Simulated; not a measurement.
{"formula": "CsMn3O6", "space_group": "C2", "property": "relaxed structure and formation energy", "method": {"name": "r²SCAN+U (U = 1.7 eV on Mn)", "program": "dft", "known_error": "On oxides and halides with a U in our tests, it missed measured formation enthalpies by 0.03 eV per atom and volumes by 1% on average. Its competing phases and elements may have used any of our builds. Put on one zero, their energies agreed within 0.13 meV per atom in nine of ten, but about one magnetic run in fifty ended in another state."}, "notes": ["A learned potential took the relaxation's first steps, and DFT finished it. No distortion of lower symmetry was looked for, except any that an order of spins or orbitals brings, so the crystal may be unstable against one.", "The hull is built from a list of measured and predicted phases of these elements, in the same method. Most of those were relaxed by a learned potential and then loosely by DFT, which in a few left the potential's cell as it was.", "The energies of the metals with a U, and of O₂, F₂ and Cl₂, each have a shift that is fitted to measured formation enthalpies.", "A label such as Mn1 counts that element's sites, in the structure's order.", "The formation energy is relative to bcc Cs, Mn's fitted energy and O₂'s fitted energy.", "Its gap is called direct or indirect in the zone of the magnetic cell, which is twice as large as the crystal's primitive cell and folds its bands.", "In our tests on oxides, the gap in r²SCAN with a U missed measured ones by 0.5 eV on average, and was about as often too wide as too narrow.", "r²SCAN+U can choose the wrong magnetic order, or give one to a crystal that really has none."], "caution": "Some of these results are doubtful; see the notes after them.", "values": {"formation_energy_eV_per_atom": -1.971, "energy_above_hull_meV_per_atom": 0, "band_gap_eV": 1.25, "gap_is_direct": false, "least_direct_gap_eV": 1.39, "density_g_per_cm3": 4.19, "volume_Å3_per_atom": 15.59, "magnetic_order": "antiferromagnetic", "kind_of_order_is_decided_in_this_method": true, "net_moment_μB_per_formula_unit": 0.0, "dimensions_of_bonding": 3, "is_polar": true, "nearest_neighbours_Å": {"Mn–O": 1.88, "Cs–O": 3.08}, "neighbours": {"Cs": "6 O (2 at 3.08 and 4 at 3.09 Å)", "Mn1": "6 O (2 at 1.94, 2 at 1.95 and 2 at 2.16 Å) [MnO₆ octahedron, uneven bonds, angles 81 to 99°]", "Mn2 and Mn3": "6 O at 1.88 to 1.93 Å [MnO₆ octahedron, angles 80 to 98°]", "O1": "3 Mn (2 at 1.88 and 1 at 2.16 Å, the nearest two 97° apart) and 1 Cs at 3.09 Å", "O2 and O3": "3 Mn at 1.93 to 1.95 Å and 1 Cs at 3.08 to 3.09 Å"}, "shortest_distances_of_other_pairs_Å": {"Mn–Mn": 2.82, "Cs–Mn": 3.9}, "lowest_mixture_of_other_formulas": [{"formula": "CsMn2O4", "space_group": "Pmmn", "share_of_atoms": 0.525, "formation_energy_eV_per_atom": -1.985, "structure_is_by_analogy": true}, {"formula": "CsMn6O12", "space_group": "C2/m", "share_of_atoms": 0.475, "formation_energy_eV_per_atom": -1.931, "structure_is_by_analogy": true}], "energy_above_that_mixture_meV_per_atom": -12}, "structure": {"cell": {"a": 5.131, "b": 8.567, "c": 7.266, "beta": 102.57}, "sites": [["Cs", "2a", 0, 0, 0], ["Mn", "2b", 0, 0.1693, 0.5], ["Mn", "2b", 0, 0.5039, 0.5], ["Mn", "2b", 0, 0.8331, 0.5], ["O", "4c", 0.1765, 0.6686, 0.6478], ["O", "4c", 0.2141, 0.3374, 0.6342], ["O", "4c", 0.2135, 1, 0.6337]], "relaxed_in": "r²SCAN+U (U = 1.7 eV on Mn)", "before_relaxation": {"source": "a guess, made by putting other elements into another crystal's structure, and relaxing or resizing it with learned potentials", "space_group": "C2", "cell": {"a": 5.112, "b": 8.523, "c": 7.341, "beta": 103.17}, "sites": [["Cs", "2a", 0, 0, 0], ["Mn", "2b", 0, 0.1678, 0.5], ["Mn", "2b", 0, 0.5026, 0.5], ["Mn", "2b", 0, 0.8315, 0.5], ["O", "4c", 0.1815, 0.6673, 0.6461], ["O", "4c", 0.2153, 0.336, 0.634], ["O", "4c", 0.2147, 0.9991, 0.6337]]}}, "notes_on_the_results": {"notes": ["Through its 6 O, each Mn shares edges with 6 Mn. That count leaves out Cs.", "Another structure of this formula, one built by analogy with a form of LiMn₃O₆, in space group C2/c, lies 1 meV per atom above the crystal, which counts as a tie, and has nearly the same volume.", "The relaxed crystal is itself among the listed phases, one built by analogy with a form of LiMn₃O₆.", "Occupations of the d shells' natural orbitals, out of 1 for each spin, with U = 1.7 eV on Mn: Mn1, majority 1.00, 0.99 × 2, 0.98, 0.47 and minority 0.24, 0.17, 0.08, 0.06 × 2; Mn2, majority 0.99 × 3, 0.50 × 2 and minority 0.34, 0.32, 0.13, 0.12, 0.11; Mn3, majority 0.99 × 3, 0.50 × 2 and minority 0.34, 0.32, 0.13, 0.12 × 2.", "The electrons with a U may settle in several states, and this is the lowest that a search found in this cell."]}, "run_times": {"relaxation_and_ground_state": ["The learned potential PET-OMat, first guess at the structure, which DFT may not use (10 atoms): 12 s on 4 vCPUs (Intel Xeon).", "r²SCAN+U single point, 20 runs (spin-polarised): from 10 s (10 atoms, 96 k-points, light settings) to 32 s (20 atoms, 32 k-points, light settings) on 4 vCPUs, summing to 7.8 min.", "r²SCAN+U single point, 13 runs (20 atoms, spin-polarised): from 9 s (45 k-points, light settings) to 22 s (120 k-points) on 16 vCPUs, summing to 2.9 min.", "r²SCAN+U search for the lowest filling of the orbitals, 2 runs (spin-polarised, light settings): 22 s (20 atoms, 9 k-points) and 24 s (10 atoms, 18 k-points) on 4 vCPUs (Intel Xeon).", "r²SCAN+U relaxation, 8 runs (spin-polarised): from 15 s (10 atoms, 63 k-points, 7 steps) to 93 s (20 atoms, 120 k-points, 2 steps) on 16 vCPUs, summing to 5.1 min.", "r²SCAN+U single point with band energies, 2 runs (20 atoms, 120 k-points, spin-polarised): 40 s (bands at 41 k-points) and 55 s (bands at 82 k-points) on 16 vCPUs (Intel Xeon).", "Together these used 3.1 vCPU-hours."]}}